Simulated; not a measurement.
{"formula": "MgTa3Ru4", "space_group": "I4/mmm", "property": "electric field gradients and quadrupole couplings", "method": {"name": "r²SCAN", "program": "dft", "known_error": "In our tests on 74 crystals, 83 quadrupole couplings of various elements lay typically 10% from the measured ones, and within 25% four times in five, though small ones can be far off."}, "notes": ["The gradients are for atoms at rest. Vzz is the tensor's principal value of largest size. A coupling is the size of eQVzz/h, for the isotope's tabulated quadrupole moment Q (Stone, IAEA, INDC(NDS)-0833, 2021). A site's number counts its element's sites in the structure's order.", "Spin–orbit coupling is left out, which can move the gradients at and beside Ta. In our tests it moved some heavy elements' by next to nothing, and Bi's in Bi₂Se₃ by over half."], "caution": "Some of these results are doubtful; see the notes after them.", "structure": {"cell": {"a": 4.427, "c": 12.519}, "sites": [["Mg", "2a", 0, 0, 0], ["Ta", "2b", 0, 0, 0.5], ["Ta", "4e", 0, 0, 0.2474], ["Ru", "8g", 0, 0.5, 0.1254]], "relaxed_in": "r²SCAN", "starting_structure": "a guess, made by putting other elements into another crystal's structure, and relaxing or resizing it with learned potentials"}, "values": {"sites": {"Mg": {"Vzz_1e21_V_per_m2": 0.05, "asymmetry": 0.0, "Vzz_axis": "along c", "isotope": "25Mg", "quadrupole_coupling_size_MHz": 0.254, "highest_NQR_line_MHz": 0.076}, "Ta1": {"Vzz_1e21_V_per_m2": -6.05, "asymmetry": 0.0, "isotope": "181Ta", "quadrupole_coupling_size_MHz": 464, "highest_NQR_line_MHz": 99.3}, "Ta2": {"Vzz_1e21_V_per_m2": 4.34, "asymmetry": 0.0, "isotope": "181Ta", "quadrupole_coupling_size_MHz": 333, "highest_NQR_line_MHz": 71.3}, "Ru": {"Vzz_1e21_V_per_m2": 0.21, "asymmetry": 0.94, "isotope": "101Ru", "quadrupole_coupling_size_MHz": 2.35, "highest_NQR_line_MHz": 0.629}}}, "ground_state": {"method": "r²SCAN", "program": "dft", "energy_above_hull_meV_per_atom": 0, "magnetic_order": "none"}, "notes_on_the_results": {"notes": ["At Ta1, Ta2 and Ru, a coarser mesh of k-points may change the gradient by up to a quarter, or by 0.04 × 10²¹ V/m² where it is small.", "Where the asymmetry is near 1, Vzz's sign and axis say little.", "The remaining notes are on the crystal's structure and ground state.", "Learned potentials relaxed some other structures of this formula and put them higher, and DFT didn't calculate them, so one may still be lower."]}, "run_times": {"this_property": ["r²SCAN single point with electric field gradients (8 atoms, 3,200 k-points): 12 s on 16 vCPUs (AMD EPYC).", "r²SCAN single point with electric field gradients (8 atoms, 1,600 k-points): 16 s on 4 vCPUs (AMD EPYC).", "Together these used 4.3 vCPU-minutes."]}}